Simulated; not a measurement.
{"formula": "Ti3Se4", "space_group": "P6_3/m", "property": "shifts of the vibrations at Γ with pressure", "method": {"name": "harmonic modes at Γ, from force constants by displacements in r²SCAN, in cells with 2% less and more volume, with the shape and atoms relaxed, in the same magnetic order", "program": "The DFT code, with our own scripts for the modes and their slopes", "known_error": "In our only test on a metal, Sb, the slope was nearly twice the measured one, while in 14 insulators without moments, half of 62 measured slopes, all under 10 cm⁻¹ per GPa, were met within 0.4."}, "notes": ["A Grüneisen parameter is −d ln ν/d ln V, and a slope is that times the frequency over the bulk modulus, both at zero pressure and 0 K.", "In our tests, two codes' Grüneisen parameters differed by up to 0.15 for lines above 170 cm⁻¹, and mostly by up to 0.4 for those from 90 to 150, and none under 90 was compared. For a line near 90 cm⁻¹ that pressure softens fast, they were −5.9 and −4.4.", "The magnetic order lowers the symmetry, and so splits some lines. Their means are given.", "The k-points can move a metal's low modes far: in our tests a denser mesh raised one by half in one metal, and made a large imaginary one real in another.", "The remaining notes are on the crystal's structure and ground state.", "Without a U, r²SCAN can turn an insulating sulfide or selenide with moments into a metal, as r²SCAN did GaV₄S₈ in our tests, though most such metals had no gap in HSE06 either."], "caution": "Some of these results are doubtful; see the notes after them.", "structure": {"cell": {"a": 9.889, "c": 3.606}, "sites": [["Ti", "6h", 0.4881, 0.1279, 0.25], ["Se", "2c", "1/3", "2/3", 0.25], ["Se", "6h", 0.3506, 0.3018, 0.25]], "relaxed_in": "r²SCAN", "starting_structure": "a calculated one from the Materials Project"}, "values": {"highest_mode_slope_cm-1_per_GPa": 5.2, "highest_mode_gruneisen_parameter": 0.99, "least_gruneisen_parameter_of_modes_from_50_cm-1": null, "modes": [{"frequency_cm-1": 79, "symmetry": "Bu", "allowed_in": "neither Raman nor infrared", "gruneisen_parameter": 0.8, "slope_cm-1_per_GPa": 1.1, "kinetic_energy_and_motion": "Se 69%, Ti 31%"}, {"frequency_cm-1": 105, "symmetry": "E2g", "allowed_in": "Raman", "gruneisen_parameter": 0.9, "slope_cm-1_per_GPa": 1.6, "kinetic_energy_and_motion": "Se 79%, Ti 21%"}, {"frequency_cm-1": 106, "symmetry": "E2u", "allowed_in": "neither Raman nor infrared", "gruneisen_parameter": 1.4, "slope_cm-1_per_GPa": 2.6, "kinetic_energy_and_motion": "Se 77%, Ti 23%"}, {"frequency_cm-1": 115, "symmetry": "Bg", "allowed_in": "neither Raman nor infrared", "gruneisen_parameter": 0.7, "slope_cm-1_per_GPa": 1.3, "kinetic_energy_and_motion": "Se 70%, Ti 30%"}, {"frequency_cm-1": 116, "symmetry": "E1g", "allowed_in": "Raman", "gruneisen_parameter": 0.9, "slope_cm-1_per_GPa": 1.8, "kinetic_energy_and_motion": "Se 84%, Ti 16%"}, {"frequency_cm-1": 119, "symmetry": "E1u", "allowed_in": "infrared", "gruneisen_parameter": 2.0, "slope_cm-1_per_GPa": 4.2, "kinetic_energy_and_motion": "Se 72%, Ti 28%"}, {"frequency_cm-1": 127, "symmetry": "E2g", "allowed_in": "Raman", "gruneisen_parameter": 0.2, "slope_cm-1_per_GPa": 0.5, "kinetic_energy_and_motion": "Se 65%, Ti 35%"}, {"frequency_cm-1": 130, "symmetry": "Ag", "allowed_in": "Raman", "gruneisen_parameter": null, "slope_cm-1_per_GPa": null, "kinetic_energy_and_motion": "Se 61%, Ti 39%"}, {"frequency_cm-1": 154, "symmetry": "Ag", "allowed_in": "Raman", "gruneisen_parameter": 1.4, "slope_cm-1_per_GPa": 3.8, "kinetic_energy_and_motion": "Se 91%"}, {"frequency_cm-1": 166, "symmetry": "Bg", "allowed_in": "neither Raman nor infrared", "gruneisen_parameter": 1.2, "slope_cm-1_per_GPa": 3.5, "kinetic_energy_and_motion": "Se 93%"}, {"frequency_cm-1": 168, "symmetry": "Bu", "allowed_in": "neither Raman nor infrared", "gruneisen_parameter": 2.1, "slope_cm-1_per_GPa": 6.0, "kinetic_energy_and_motion": "Se 87%"}, {"frequency_cm-1": 186, "symmetry": "Au", "allowed_in": "infrared", "gruneisen_parameter": 0.98, "slope_cm-1_per_GPa": 3.2, "kinetic_energy_and_motion": "Se 93%"}, {"frequency_cm-1": 198, "symmetry": "E2g", "allowed_in": "Raman", "gruneisen_parameter": 1.16, "slope_cm-1_per_GPa": 4.0, "kinetic_energy_and_motion": "Se 99%"}, {"frequency_cm-1": 200, "symmetry": "E1u", "allowed_in": "infrared", "gruneisen_parameter": 1.12, "slope_cm-1_per_GPa": 3.9, "kinetic_energy_and_motion": "Se 96%"}, {"frequency_cm-1": 224, "symmetry": "Bu", "allowed_in": "neither Raman nor infrared", "gruneisen_parameter": 1.39, "slope_cm-1_per_GPa": 5.4, "kinetic_energy_and_motion": "Ti 83%, Se 17%; stretches Ti–Se"}, {"frequency_cm-1": 235, "symmetry": "Ag", "allowed_in": "Raman", "gruneisen_parameter": 0.93, "slope_cm-1_per_GPa": 3.8, "kinetic_energy_and_motion": "Ti 73%, Se 27%; stretches Ti–Se"}, {"frequency_cm-1": 240, "symmetry": "E2u", "allowed_in": "neither Raman nor infrared", "gruneisen_parameter": 1.15, "slope_cm-1_per_GPa": 4.8, "kinetic_energy_and_motion": "Ti 77%, Se 23%; stretches Ti–Se"}, {"frequency_cm-1": 242, "symmetry": "E1g", "allowed_in": "Raman", "gruneisen_parameter": 1.09, "slope_cm-1_per_GPa": 4.6, "kinetic_energy_and_motion": "Ti 84%, Se 16%; stretches Ti–Se"}, {"frequency_cm-1": 246, "symmetry": "E1u", "allowed_in": "infrared", "gruneisen_parameter": 1.55, "slope_cm-1_per_GPa": 6.6, "kinetic_energy_and_motion": "Ti 66%, Se 34%; stretches Ti–Se"}, {"frequency_cm-1": 249, "symmetry": "E2g", "allowed_in": "Raman", "gruneisen_parameter": 1.12, "slope_cm-1_per_GPa": 4.8, "kinetic_energy_and_motion": "Ti 70%, Se 30%; stretches Ti–Se"}, {"frequency_cm-1": 254, "symmetry": "Au", "allowed_in": "infrared", "gruneisen_parameter": 1.44, "slope_cm-1_per_GPa": 6.3, "kinetic_energy_and_motion": "Ti 62%, Se 38%; stretches Ti–Se"}, {"frequency_cm-1": 266, "symmetry": "Bg", "allowed_in": "neither Raman nor infrared", "gruneisen_parameter": 1.57, "slope_cm-1_per_GPa": 7.2, "kinetic_energy_and_motion": "Ti 63%, Se 37%; stretches Ti–Se"}, {"frequency_cm-1": 272, "symmetry": "Ag", "allowed_in": "Raman", "gruneisen_parameter": null, "slope_cm-1_per_GPa": null, "kinetic_energy_and_motion": "Ti 79%, Se 21%; stretches Ti–Se"}, {"frequency_cm-1": 280, "symmetry": "E2g", "allowed_in": "Raman", "gruneisen_parameter": 0.99, "slope_cm-1_per_GPa": 4.8, "kinetic_energy_and_motion": "Ti 73%, Se 27%; stretches Ti–Se"}, {"frequency_cm-1": 304, "symmetry": "E1u", "allowed_in": "infrared", "gruneisen_parameter": 0.81, "slope_cm-1_per_GPa": 4.3, "kinetic_energy_and_motion": "Ti 70%, Se 30%; stretches Ti–Se"}, {"frequency_cm-1": 308, "symmetry": "Bu", "allowed_in": "neither Raman nor infrared", "gruneisen_parameter": 0.99, "slope_cm-1_per_GPa": 5.2, "kinetic_energy_and_motion": "Ti 73%, Se 27%; stretches Ti–Se"}], "bulk_modulus_GPa": 58, "percent_change_of_axes_for_1_percent_of_volume": {"a": 0.37, "c": 0.25}}, "ground_state": {"method": "r²SCAN", "program": "dft", "energy_above_hull_meV_per_atom": 0, "magnetic_order": "ferrimagnetic", "kind_of_order_is_decided_in_this_method": false}, "notes_on_the_results": {"notes": ["The lines at 130 and 272 cm⁻¹ move too unevenly on the two sides to have a single slope. Squeezing and stretching give Grüneisen parameters of −2.15 and −0.49 at 130 cm⁻¹; −0.68 and 0.17 at 272 cm⁻¹. Any other figure for such a line is the mean of the two sides', and counts as no value.", "If it's really a metal, free electrons largely hide the infrared lines.", "Its harmonic spectrum, by frozen waves, isn't settled, since shifts of the atoms by about 0.003 Å changed the energy or the moments by more than harmonic forces allow. So its stability isn't known, and the same may have spoilt the numbers here.", "The remaining notes are on the crystal's structure and ground state.", "Only some starts reach its moments, and DFT often gives such a metal moments that the real one lacks, so this one's may not be real.", "In its magnetic order, a distortion strains the crystal by up to 0.3% and shifts atoms by up to 0.02 Å, which is averaged out in the structure that is given."]}, "run_times": {"this_property": ["r²SCAN relaxation in a fixed cell, 7 runs (14 atoms, 270 k-points, spin-polarised): from 47 s (1 step) to 2.2 min (4 steps) on 16 vCPUs (AMD EPYC), summing to 12 min.", "r²SCAN finite-difference Γ-point phonons with their ground state, 3 runs (14 atoms, 270 k-points, spin-polarised): 53 to 84 min each on 16 vCPUs (AMD EPYC), summing to 3.2 h.", "Together these used 55 vCPU-hours."]}}